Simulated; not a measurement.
{"series": "La on Hf's site in different crystals", "what_changes": "the host, in order of its band gap", "about": "These values are gathered from the members' own records, and the series may have further members that aren't given here. A pair of members is compared in the methods that have both. The methods disagree on it if two put it in opposite orders, each by more than any stated margin, and it's otherwise too close to tell if one is within that margin. Signs are counted likewise. A percentage is null where the mean size is within the margin. Agreement between methods doesn't show that they're right.", "quantities": [{"quantity": "the donor level, at which it stops being positive, in eV below the conduction-band bottom", "methods_and_checks": ["Each member is one guest atom in a supercell at one k-point, corrected for the cell's size, and usually by a larger cell in r²SCAN, which in narrow gaps has four. With VASP its structures were searched for in PBEsol and relaxed in r²SCAN, with rVV10 where that is named. The hybrids HSE06 and DD-RSH-CAM, in our DFT code, start mainly from those and from each other's, and r²SCAN's levels are set against HSE06's band edges, so the three aren't independent. Spin–orbit coupling is left out. Where an element has several sites, members may be on different ones. A value that isn't settled is left out, and the members' own records have further doubts. On 104 measured levels r²SCAN was 14% of the gap off on average, which passed our mark. It missed on 3d metals on a site and in Ge. On 105 measured levels HSE06 was 13% of the gap off on average, which passed our mark. It missed on 3d metals on a site, on interstitials and in Ge. On 98 measured levels DD-RSH-CAM was 16% of the gap off on average, which passed our mark. It missed on 3d metals on a site, on interstitials, in Ge, on single acceptors, on interstitial hydrogen and on 3d metals. The tests of the method as it's run here weren't blind: the calculation, and our rules for which values count, were refined after results on those cases had been seen, though nothing was fitted to them. In earlier blind tests against measurement, all three passed our mark on hydrogen and missed it on single donors, and r²SCAN passed it on 3d metals and missed it on single acceptors. A level in the gap is never negative, so the tally of signs says nothing here."], "members": [{"member": "HfS2 (P-3m1)", "note": "It is (+3/−1) in r²SCAN+rVV10. It isn't settled in HSE06 and DD-RSH-CAM.", "r²SCAN+rVV10": 1.67}, {"member": "HfZrO4 (Cmmm)", "note": "It is (+1/−1) in HSE06. It isn't settled in r²SCAN.", "HSE06": 4.71, "DD-RSH-CAM": 5.18}, {"member": "HfZrO4 (P-1)", "note": "It is (+1/−1) in HSE06 and DD-RSH-CAM. It rests on a trapped carrier's orbital in r²SCAN.", "r²SCAN": 4.58, "HSE06": 4.45, "DD-RSH-CAM": 4.84}, {"member": "HfZrO4 (P2_1)", "note": "It is (+1/−1) in each method.", "r²SCAN": 4.84, "HSE06": 4.78, "DD-RSH-CAM": 5.1}, {"member": "HfO2 (P2_1/c)", "note": "It is (+1/−1) in each method. It was also given starting structures that our other runs suggested, which other members may have lacked.", "r²SCAN": 4.88, "HSE06": 4.76, "DD-RSH-CAM": 5.19}, {"member": "HfO2 (Pca2_1)", "note": "It is (+1/−1) in HSE06 and DD-RSH-CAM. It rests on a trapped carrier's orbital in r²SCAN. It was also given starting structures that our other runs suggested, which other members may have lacked.", "r²SCAN": 5.37, "HSE06": 5.2, "DD-RSH-CAM": 5.53}, {"member": "HfO2 (P4_2/nmc)", "note": "It is (+1/−1) in each method. It rests on an O–O bond that is hardly bound to the guest, if at all, in each method.", "r²SCAN": 5.05, "HSE06": 4.89, "DD-RSH-CAM": 5.23}, {"member": "HfSiO4 (I4_1/amd)", "note": "It is (+1/−1) in DD-RSH-CAM. None is counted, though there may be one, in r²SCAN and HSE06. It was also given starting structures that our other runs suggested, which other members may have lacked.", "DD-RSH-CAM": 7.43}], "agreement": {"margin": 0.05, "all methods": {"on_each_member's_sign": {"agree": 6, "disagree": 0}, "on_each_pair's_order": {"agree": 10, "disagree": 1, "too_close_to_tell": 4}}, "HSE06 against DD-RSH-CAM": {"on_each_member's_sign": {"agree": 6, "disagree": 0}, "on_each_pair's_order": {"agree": 10, "disagree": 1, "too_close_to_tell": 4}, "mean_difference": -0.38, "mean_absolute_difference_as_percent_of_the_mean_size": 7.3, "mean_absolute_difference_in_changes_between_members_as_percent_of_their_mean_size": 28.6}, "r²SCAN against DD-RSH-CAM": {"on_each_member's_sign": {"agree": 5, "disagree": 0}, "on_each_pair's_order": {"agree": 8, "disagree": 0, "too_close_to_tell": 2}, "mean_difference": -0.234, "mean_absolute_difference_as_percent_of_the_mean_size": 4.5, "mean_absolute_difference_in_changes_between_members_as_percent_of_their_mean_size": 25.2}}}, {"quantity": "the acceptor level, at which it turns negative, in eV above the valence-band top", "methods_and_checks": ["Each member is one guest atom in a supercell at one k-point, corrected for the cell's size, and usually by a larger cell in r²SCAN, which in narrow gaps has four. With VASP its structures were searched for in PBEsol and relaxed in r²SCAN, with rVV10 where that is named. The hybrids HSE06 and DD-RSH-CAM, in our DFT code, start mainly from those and from each other's, and r²SCAN's levels are set against HSE06's band edges, so the three aren't independent. Spin–orbit coupling is left out. Where an element has several sites, members may be on different ones. A value that isn't settled is left out, and the members' own records have further doubts. On 104 measured levels r²SCAN was 14% of the gap off on average, which passed our mark. It missed on 3d metals on a site and in Ge. On 105 measured levels HSE06 was 13% of the gap off on average, which passed our mark. It missed on 3d metals on a site, on interstitials and in Ge. On 98 measured levels DD-RSH-CAM was 16% of the gap off on average, which passed our mark. It missed on 3d metals on a site, on interstitials, in Ge, on single acceptors, on interstitial hydrogen and on 3d metals. The tests of the method as it's run here weren't blind: the calculation, and our rules for which values count, were refined after results on those cases had been seen, though nothing was fitted to them. In earlier blind tests against measurement, all three passed our mark on hydrogen and missed it on single donors, and r²SCAN passed it on 3d metals and missed it on single acceptors. A level in the gap is never negative, so the tally of signs says nothing here."], "members": [{"member": "HfS2 (P-3m1)", "note": "It is (+3/−1) in r²SCAN+rVV10. It isn't settled in HSE06 and DD-RSH-CAM.", "r²SCAN+rVV10": 0.18}, {"member": "HfZrO4 (Cmmm)", "note": "It is (+1/−1) in HSE06. It rests on a trapped carrier's orbital in r²SCAN.", "r²SCAN": 0.63, "HSE06": 0.65, "DD-RSH-CAM": 1.39}, {"member": "HfZrO4 (P-1)", "note": "It is (+1/−1) in HSE06 and DD-RSH-CAM. It rests on a trapped carrier's orbital in r²SCAN.", "r²SCAN": 0.96, "HSE06": 1.0, "DD-RSH-CAM": 1.68}, {"member": "HfZrO4 (P2_1)", "note": "It is (+1/−1) in each method.", "r²SCAN": 0.87, "HSE06": 0.95, "DD-RSH-CAM": 1.62}, {"member": "HfO2 (P2_1/c)", "note": "It is (+1/−1) in each method. It was also given starting structures that our other runs suggested, which other members may have lacked.", "r²SCAN": 0.8, "HSE06": 0.96, "DD-RSH-CAM": 1.66}, {"member": "HfO2 (Pca2_1)", "note": "It is (+1/−1) in HSE06 and DD-RSH-CAM. It rests on a trapped carrier's orbital in r²SCAN. It was also given starting structures that our other runs suggested, which other members may have lacked.", "r²SCAN": 0.81, "HSE06": 0.89, "DD-RSH-CAM": 1.59}, {"member": "HfO2 (P4_2/nmc)", "note": "It is (+1/−1) in each method. It rests on an O–O bond that is hardly bound to the guest, if at all, in each method.", "r²SCAN": 1.32, "HSE06": 1.45, "DD-RSH-CAM": 2.11}, {"member": "HfSiO4 (I4_1/amd)", "note": "It is (+1/−1) in DD-RSH-CAM. A spread carrier makes it less sure in HSE06. It isn't settled in r²SCAN. It was also given starting structures that our other runs suggested, which other members may have lacked.", "HSE06": 0.43, "DD-RSH-CAM": 1.46}], "agreement": {"margin": 0.05, "all methods": {"on_each_member's_sign": {"agree": 7, "disagree": 0}, "on_each_pair's_order": {"agree": 15, "disagree": 1, "too_close_to_tell": 5}}, "DD-RSH-CAM against HSE06": {"on_each_member's_sign": {"agree": 7, "disagree": 0}, "on_each_pair's_order": {"agree": 16, "disagree": 1, "too_close_to_tell": 4}, "mean_difference": 0.74, "mean_absolute_difference_as_percent_of_the_mean_size": 81.8, "mean_absolute_difference_in_changes_between_members_as_percent_of_their_mean_size": 33.2}, "r²SCAN against HSE06": {"on_each_member's_sign": {"agree": 6, "disagree": 0}, "on_each_pair's_order": {"agree": 11, "disagree": 0, "too_close_to_tell": 4}, "mean_difference": -0.085, "mean_absolute_difference_as_percent_of_the_mean_size": 8.6, "mean_absolute_difference_in_changes_between_members_as_percent_of_their_mean_size": 22.4}}}, {"quantity": "formation energy from the elements at 0 K, with the Fermi level in mid-gap, in eV", "methods_and_checks": ["The guest comes from its element at 0 K, and any atom that it replaces returns to its own, so no compound limits their chemical potentials. The Fermi level is in the middle of HSE06's gap, and each method has its own lowest charge there. The elements have r²SCAN's structures and magnetic orders in each method, but for weak moments and moves worth under 0.05 eV, and any change that r²SCAN found in a larger supercell is added in each. Unless it's noted otherwise, the r²SCAN and rev-vdW-DF2 values are VASP's, shifted by our DFT code's difference from it on single points in r²SCAN. The HSE06 value comes from the same code and supercells as its levels, with no dispersion forces. The rev-vdW-DF2 value comes from single points in VASP on r²SCAN's structures and spins, at each charge within 0.5 eV of the lowest in r²SCAN. HSE06's and rev-vdW-DF2's formation energies haven't been checked against measurements."], "members": [{"member": "HfS2 (P-3m1)", "r²SCAN+rVV10": 0.55, "rev-vdW-DF2": 0.37}, {"member": "HfZrO4 (Cmmm)", "note": "HSE06's value rests on elemental Hf and La, and a hybrid is poorly suited to a metal with partly filled d bands.", "r²SCAN": 2.1, "HSE06": 2.01, "rev-vdW-DF2": 1.92}, {"member": "HfZrO4 (P-1)", "note": "HSE06's value rests on elemental Hf and La, and a hybrid is poorly suited to a metal with partly filled d bands.", "r²SCAN": 2.4, "HSE06": 2.31, "rev-vdW-DF2": 2.15}, {"member": "HfZrO4 (P2_1)", "note": "HSE06's value rests on elemental Hf and La, and a hybrid is poorly suited to a metal with partly filled d bands.", "r²SCAN": 1.91, "HSE06": 1.81, "rev-vdW-DF2": 1.69}, {"member": "HfO2 (P2_1/c)", "note": "HSE06's value rests on elemental Hf and La, and a hybrid is poorly suited to a metal with partly filled d bands. It was also given starting structures that our other runs suggested, which other members may have lacked.", "r²SCAN": 2.35, "HSE06": 2.35, "rev-vdW-DF2": 2.18}, {"member": "HfO2 (Pca2_1)", "note": "HSE06's value rests on elemental Hf and La, and a hybrid is poorly suited to a metal with partly filled d bands. It was also given starting structures that our other runs suggested, which other members may have lacked.", "r²SCAN": 1.81, "HSE06": 1.82, "rev-vdW-DF2": 1.68}, {"member": "HfO2 (P4_2/nmc)", "note": "HSE06's value rests on elemental Hf and La, and a hybrid is poorly suited to a metal with partly filled d bands.", "r²SCAN": 1.49, "HSE06": 1.5, "rev-vdW-DF2": 1.39}, {"member": "HfSiO4 (I4_1/amd)", "note": "HSE06's value rests on elemental Hf and La, and a hybrid is poorly suited to a metal with partly filled d bands. It was also given starting structures that our other runs suggested, which other members may have lacked.", "r²SCAN": 1.84, "HSE06": 1.71, "rev-vdW-DF2": 1.93}], "agreement": {"margin": 0.1, "all methods": {"on_each_member's_sign": {"agree": 8, "disagree": 0}, "on_each_pair's_order": {"agree": 16, "disagree": 1, "too_close_to_tell": 4}}, "r²SCAN against rev-vdW-DF2": {"on_each_member's_sign": {"agree": 7, "disagree": 0}, "on_each_pair's_order": {"agree": 16, "disagree": 0, "too_close_to_tell": 5}, "mean_difference": 0.137, "mean_absolute_difference_as_percent_of_the_mean_size": 8.8, "mean_absolute_difference_in_changes_between_members_as_percent_of_their_mean_size": 36.9}, "HSE06 against rev-vdW-DF2": {"on_each_member's_sign": {"agree": 7, "disagree": 0}, "on_each_pair's_order": {"agree": 16, "disagree": 1, "too_close_to_tell": 4}, "mean_difference": 0.0814, "mean_absolute_difference_as_percent_of_the_mean_size": 7.8, "mean_absolute_difference_in_changes_between_members_as_percent_of_their_mean_size": 37.7}}}]}